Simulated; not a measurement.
{"formula": "Tl2Sc2SnSe6", "space_group": "C2/m", "property": "relaxed structure and formation energy", "method": {"name": "r²SCAN+rVV10", "program": "our DFT code"}, "notes": ["A learned potential took the relaxation's first steps, and DFT finished it. No distortion of lower symmetry was looked for, except any that an order of spins or orbitals brings, so the crystal may be unstable against one.", "The values with spin–orbit coupling rest on a further run, with no atom moved. All the others leave it out. In our tests on six compounds, our DFT code and VASP differed by 0.01 eV per atom on average in the coupling's effect on the formation energy.", "The hull is built from a list of measured and predicted phases of these elements, in the same method. Most of those were relaxed by a learned potential and then loosely by DFT, which in a few left the potential's cell as it was.", "In our tests the cohesive energies of 22 transition metals missed by 0.4 eV per atom on average, and a compound carries its elements' errors in proportion.", "Without spin–orbit coupling, which lowers free atoms of Tl, Pb, Bi and Po, the cohesive energy is too high.", "A label such as Se1 counts that element's sites, in the structure's order.", "Our list of phases has no other structure of this formula, so none was compared."], "caution": "Some of these results are doubtful; see the notes after them.", "values": {"formation_energy_eV_per_atom": -1.148, "energy_above_hull_meV_per_atom": 33, "cohesive_energy_eV_per_atom": 4.13, "band_gap_eV": 0.28, "gap_is_direct": false, "least_direct_gap_eV": 0.65, "density_g_per_cm3": 5.92, "volume_Å3_per_atom": 27.81, "magnetic_order": "none", "formation_energy_with_spin_orbit_eV_per_atom": -1.119, "band_gap_with_spin_orbit_eV": 0.22, "least_direct_gap_with_spin_orbit_eV": 0.6, "dimensions_of_bonding": 3, "is_polar": false, "nearest_neighbours_Å": {"Sn–Se": 2.7, "Sc–Se": 2.71, "Tl–Se": 3.24}, "neighbours": {"Tl": "6 Se (2 at 3.24, 2 at 3.26 and 2 at 3.28 Å)", "Sc": "6 Se (2 at 2.71, 2 at 2.72 and 2 at 2.74 Å) [ScSe₆ octahedron]", "Sn": "6 Se (2 at 2.70 and 4 at 2.71 Å) [SnSe₆ octahedron]", "Se1": "1 Sn at 2.70 Å, 2 Sc at 2.74 Å and 2 Tl at 3.26 Å", "Se2": "2 Sc at 2.71 and 2.72 Å, 1 Sn at 2.71 Å and 2 Tl at 3.24 and 3.28 Å"}, "shortest_distances_of_other_pairs_Å": {"Sc–Sc": 3.86, "Sc–Sn": 3.87, "Tl–Tl": 3.88}, "lowest_mixture_of_other_formulas": [{"formula": "TlScSe2", "space_group": "R-3m", "share_of_atoms": 0.727, "formation_energy_eV_per_atom": -1.457, "structure_is_from": "the Materials Project"}, {"formula": "SnSe2", "space_group": "P-3m1", "share_of_atoms": 0.273, "formation_energy_eV_per_atom": -0.443, "structure_is_from": "the Materials Project"}], "energy_above_that_mixture_meV_per_atom": 33}, "structure": {"cell": {"a": 6.732, "b": 11.724, "c": 8.087, "beta": 106.59}, "sites": [["Tl", "4g", 0, 0.168, 0], ["Sc", "4h", 0, 0.3302, 0.5], ["Sn", "2c", 0, 0, 0.5], ["Se", "4i", 0.265, 0, 0.3048], ["Se", "8j", 0.2365, 0.1645, 0.6978]], "relaxed_in": "r²SCAN+rVV10", "before_relaxation": {"source": "a calculated one from the Alexandria database", "space_group": "C2/m", "cell": {"a": 6.803, "b": 11.876, "c": 8.209, "beta": 106.45}, "sites": [["Tl", "4g", 0, 0.1674, 0], ["Sc", "4h", 0, 0.3294, 0.5], ["Sn", "2c", 0, 0, 0.5], ["Se", "4i", 0.2663, 0, 0.3075], ["Se", "8j", 0.2364, 0.1658, 0.6962]]}}, "notes_on_the_results": {"notes": ["With a gap as narrow as this crystal's, r²SCAN+rVV10 can put the wrong valley lowest, as it does in Ge.", "Through its 6 Se, Tl shares edges with 3 Tl, 4 Sc and 2 Sn, and corners with 4 Sc and 2 Sn. Through its 6 Se, Sc shares edges with 4 Tl, 3 Sc and 3 Sn, and corners with 4 Tl. Through its 6 Se, Sn shares edges with 4 Tl and 6 Sc, and corners with 4 Tl.", "The formation energy is relative to hcp Tl, hcp Sc (ferromagnetic in r²SCAN+rVV10, unlike the real metal; the moments lower that metal by about 40 meV per Sc atom), grey Sn and trigonal Se.", "No moments survive from a start with parallel spins.", "The band gap is indirect, from a point near k = (0, 0.2, 0.5) to a point near k = (0.65, 0, −0.52). The least direct gap lies at the zone-boundary point k = (0, 0, 0.5). Here k is in the reciprocal axes of the conventional cell.", "Spin–orbit coupling changes the gap by at most a third, and on average narrows the direct gaps by under a third of the least one, so the bands are taken not to be inverted by it.", "In r²SCAN+rVV10, a gap as narrow as this crystal's is often half the real one, or less."], "on_the_method": {"known_error": "On compounds with a large volume per atom in our tests, it missed measured formation enthalpies by 0.06 eV per atom and volumes by 1.7% on average. Its competing phases and elements may have used any of our builds. Put on one zero, their energies agreed within 0.13 meV per atom in nine of ten, but about one magnetic run in fifty ended in another state."}}, "run_times": {"relaxation_and_ground_state": ["The learned potential PET-MAD, first guess at the structure, which DFT may not use (11 atoms): 9 s on 4 vCPUs (AMD EPYC).", "Our DFT code, r²SCAN+rVV10 single point, 4 runs (11 atoms): from 13 s (45 k-points, light settings) to 27 s (30 k-points, spin-polarised) on 4 vCPUs (Intel Xeon), summing to 78 s.", "Our DFT code, r²SCAN+rVV10 single point (11 atoms, 192 k-points): 5 s on 16 vCPUs (AMD EPYC).", "Our DFT code, r²SCAN+rVV10 relaxation, 2 runs (11 atoms): 12 s (180 k-points, 2 steps) and 15 s (80 k-points, 6 steps) on 16 vCPUs (Intel Xeon).", "Our DFT code, r²SCAN+rVV10 single point with band energies, 3 runs (11 atoms, 80 k-points): from 5 s (bands at 39 k-points) to 15 s (bands at 116 k-points) on 16 vCPUs, summing to 25 s.", "Our DFT code, r²SCAN+rVV10+SOC single point with band energies, 2 runs (11 atoms, 45 k-points): 9 s (with a search for the band edges over many further k-points) and 13 s (bands at 14 k-points) on 16 vCPUs.", "Together these used 27 vCPU-minutes."]}}